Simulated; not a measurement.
{"fragment": "cyclo[CH(SiI3)CHCHCHCH]", "formula": "SiC5H5I3", "face": "C54-TiSi₂(111)", "about": "Part of a network of reactions for the thermal atomic layer deposition of TiSi2 on itself. The slab was cut from the crystal at rev-vdW-DF2's lattice (a = 4.805, b = 8.267, c = 8.541 Å), and is 6.9 Å thick, with its lowest 42% of atoms held and Si outermost. In rev-vdW-DF2 it had the lowest surface energy of 26 endings of 9 low-index faces that aren't polar, each in its smallest cell, at chemical potentials midway between those of the film's equilibria with its two neighbouring solids. In rev-vdW-DF2's tests of this slab with Cl, CO and an adatom, a finer k-mesh than the energies' moved an energy of adsorption by up to 0.01 eV (1.1%), a wider cell (where the site was the same) by 0.006 eV (0.5%), and more held layers by 0.04 eV (3.5%), where the percentages are of those energies' mean size. The film is taken to be this form of the crystal, though it may grow in another, or be amorphous.", "method": "Plane-wave PAW DFT. rev-vdW-DF2 made the structures and vibrations, from starts that learned potentials proposed, and r²SCAN+rVV10, optB88-vdW and RPBE are single points on those structures. optB88-vdW is close kin to rev-vdW-DF2, so their agreement shows little, and RPBE has no dispersion, so it binds large fragments too weakly. A star marks what is adsorbed. Each fragment is alone in its cell on a clean face, where a film that grows is crowded and rough. Energies are electronic, with no zero-point energy unless they say so. The slab is Ti24Si48, with its lowest 30 atoms held, in a cell of 1.36 nm² by 25 Å, with a dipole correction. Its k-mesh is 2×2 shifted for structures and 3×3 for energies, which are extrapolated from a Gaussian smearing of 0.2 eV. Each energy had a search for lower electronic states. rev-vdW-DF2's also tested for a magnet, and the other methods have spin only where it found one. Free molecules and solids were relaxed in rev-vdW-DF2 too, in cells and meshes of their own, and each method has one cutoff for them and the slab. Atoms count as bonded within 1.22 times the sum of their covalent radii plus 0.1 Å, and hollows of different stacking aren't told apart. Wavenumbers are with the slab held still, so by the reduced mass the stretch of a bond to one of its atoms is too low, by up to about half where that atom is much the lighter.", "search": "The learned potential PET-MAD relaxed 112 starts, which were made by bringing the free molecule down onto the face, so a form that lies behind a barrier isn't among them. It then tried 96 changes to the lowest. Another learned potential relaxed 144 more starts. DFT relaxed 5 of the proposed structures.", "known_errors": ["Against 9 binding energies of H, O and small molecules on Ru, Rh and Ir, derived from measurements, the mean absolute error was 0.33 eV (29% of the mean size) in rev-vdW-DF2, 0.49 (43%) in r²SCAN+rVV10, 0.33 (29%) in optB88-vdW and 0.29 (25%) in RPBE. In rev-vdW-DF2, all of them were too strong. RPBE's error is mostly that of NH₃ and two alkanes, which it binds too weakly or not at all. In rev-vdW-DF2, 7 differences between them of over 0.2 eV (0.61 on average) were 25% off, and 100% had the right sign. So rev-vdW-DF2 missed our pass mark (0.2 eV and 25%, with differences under 50% off and 85% right in sign). Trends between faces are barely tested. No measured case had a halogen, a precursor or a large ligand, or was on Mo or a compound.", "A random 75 early fragments were searched again, about three times as hard and from another seed. In rev-vdW-DF2 that found a state over 0.1 eV lower (3% of a mean formation energy) in 6 of them, by at most 0.8 eV. The larger ones among them had had about 50 to 65 starts on PET-MAD, where later ones have 112."], "adsorption_energy_eV": {"reaction": "cyclo[CH(SiI3)CHCHCHCH](g) → cyclo[CH(SiI3)CHCHCHCH]*", "rev-vdW-DF2": -0.98, "r²SCAN+rVV10": -0.98, "optB88-vdW": -1.13, "RPBE": 0.48, "range": "1.61 eV, 180% of their mean size (0.15 eV without RPBE)", "signs": "differ, but only by RPBE's"}, "formation_energy_eV": {"reaction": "3 HI(g) + SiH4(g) + 5 CH4(g) → cyclo[CH(SiI3)CHCHCHCH]* + 11 H2(g)", "rev-vdW-DF2": 2.83, "r²SCAN+rVV10": 3.51, "optB88-vdW": 2.59, "RPBE": 5.36, "range": "2.77 eV, 78% of their mean size (0.92 eV without RPBE)", "signs": "agree"}, "desorption": {"about": "Whole, by detailed balance with an ideal gas, assuming that every collision sticks with no barrier, on 15 sites a nm². It may react sooner. The adsorbate's atoms vibrate harmonically on a rigid slab, with imaginary modes and those under 50 cm⁻¹ raised to that, which understates the entropy of what is loosely bound.", "°C": [200, 300, 400], "rev-vdW-DF2_zero_point_change_on_adsorbing_eV": 0.02, "free_energy_of_adsorption_at_10_Pa_eV": {"rev-vdW-DF2": [0.6, 0.92, 1.24], "r²SCAN+rVV10": [0.6, 0.92, 1.24], "optB88-vdW": [0.45, 0.78, 1.1]}, "log10_rate_constant_per_s": {"rev-vdW-DF2": [9.9, 11.6, 12.8], "r²SCAN+rVV10": [9.9, 11.6, 12.8], "optB88-vdW": [8.4, 10.4, 11.7], "range": [1.5, 1.2, 1.1]}, "unbound_at_this_structure_or_too_weakly_bound_for_a_rate_in": ["RPBE"]}, "in_rev-vdW-DF2": {"bonded": "C to 1 Si (×2)", "bonds_to_the_slab_Å": {"C7–Si(s)": [1.98], "C13–Si(s)": [2.02]}, "own_bonds_Å": {"I1–Si2": 2.48, "Si2–I3": 2.45, "Si2–I4": 2.48, "Si2–C5": 1.91, "C5–C7": 1.54, "C7–C9": 1.49, "C9–C11": 1.36, "C5–C13": 1.55, "C11–C13": 1.48}, "bader_charge_e": -1.09, "bader_charges_e": {"I1": -0.45, "Si2": 1.92, "I3": -0.45, "I4": -0.46, "C5": -0.63, "C7": -0.53, "C9": -0.05, "C11": -0.05, "C13": -0.5}, "work_function_eV": {"clean": 4.68, "with_it": 4.59}, "largest_move_of_a_slab_atom_Å": 0.56, "wavenumbers_cm-1": "11 15 17 39 42 46 74 79 116 119 158 203 227 292 348 385 396 506 622 701 733 747 771 882 892 898 972 992 1007 1051 1087 1114 1180 1195 1242 1318 1516 2757 2956 2957 3095 3115", "poses_and_their_eV_above_it_on_the_structures_mesh": [["C to 1 Si (×2)", 0.0], ["C to 1 Si (×2)", 0.02], ["I to 1 Ti", 0.11]], "structure_Å": "I1 0.00 0.00 3.61; Si2 -2.05 -1.40 3.66; I3 -2.16 -2.66 5.76; I4 -4.03 0.07 3.42; C5 -2.04 -2.46 2.08; H6 -2.16 -1.64 1.34; C7 -3.19 -3.49 2.04; H8 -4.10 -3.22 2.59; C9 -2.52 -4.75 2.44; H10 -3.07 -5.65 2.72; C11 -1.17 -4.65 2.35; H12 -0.46 -5.45 2.55; C13 -0.76 -3.31 1.86; H14 0.15 -2.89 2.31; Si(s) -3.71 -3.71 0.14; Si(s) -0.36 -3.50 -0.11"}, "run_times": ["a search for a fragment's poses with the learned potential PET-MAD (86 atoms): 823 s on 16 vCPUs (AMD EPYC).", "relaxations with a learned potential, and not DFT (86 atoms): 29 s on one shared H100.", "rev-vdW-DF2 relaxation of a slab, 6 runs (72 to 86 atoms): 25 to 390 s each on 16 vCPUs (AMD EPYC).", "rev-vdW-DF2 single point on a slab, with a search for lower electronic states, 3 runs (72 to 86 atoms): 14 to 377 s each on 16 vCPUs (AMD EPYC).", "r²SCAN+rVV10 single point on a slab, with a search for lower electronic states, 2 runs (72 to 86 atoms): 85 to 109 s each on 16 vCPUs (AMD EPYC).", "optB88-vdW single point on a slab, with a search for lower electronic states, 2 runs (72 to 86 atoms): 27 to 47 s each on 16 vCPUs (AMD EPYC).", "RPBE single point on a slab, with a search for lower electronic states, 2 runs (72 to 86 atoms): 19 to 42 s each on 16 vCPUs (AMD EPYC).", "rev-vdW-DF2 force constants of an adsorbate by finite differences in the DFT code, 3 runs (86 atoms): 258 to 796 s each on 16 vCPUs (AMD EPYC, Intel Xeon)."]}